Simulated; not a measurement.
{"formula": "In4Se3", "space_group": "Pnnm", "property": "sound speeds, the Debye temperature, and rough estimates of the thermal conductivity", "method": {"name": "Christoffel's equation for sound, starting from the crystal as relaxed in PBE", "program": "dft", "run_in": "PBE", "by_quantity": ["Debye temperature, longitudinal speed of sound, transverse speed of sound: PBE, from the elastic constants"], "in_general": "The elastic constants, from strained cells in the ground state's own method, give the speeds and the Debye temperature. Cahill's model gives the conductivity of a glass, and Slack's formula a rough one for the crystal, with no scattering calculated and the anharmonicity guessed from Poisson's ratio. In our test on 51 measured crystals, with r²SCAN's elastic constants, Slack's was typically off by a factor of 2.6, either way. The ground state's own program gives the stresses. Our own scripts fit the elastic constants to them, and apply the published formulas."}, "values": {"longitudinal_sound_speed_of_a_polycrystal_in_km/s": 2.75, "shear_sound_speed_of_a_polycrystal_in_km/s": 1.57, "Debye_mean_of_the_sound_speeds_in_km/s": 1.72, "highest_sound_speed_in_any_direction_in_km/s": 3.14, "lowest_sound_speed_in_any_direction_in_km/s": 1.19, "acoustic_impedance_of_a_polycrystal_in_MRayl": 15.4, "Debye_temperature_from_the_elastic_constants_in_K": 166, "least_lattice_thermal_conductivity_at_300_K_by_Cahill's_model_in_W/(m_K)": 0.34, "lattice_thermal_conductivity_at_300_K_by_Slack's_formula_in_W/(m_K)": 0.7}, "structure": {"cell": {"a": 12.556, "b": 15.687, "c": 4.175}, "sites": [["In", "4g", 0.0241, 0.1867, 0], ["In", "4g", 0.1078, 0.4242, 0], ["In", "4g", 0.1448, 0.035, 0], ["In", "4g", 0.1629, 0.7101, 0], ["Se", "4g", 0.3459, 0.4282, 0], ["Se", "4g", 0.3491, 0.0978, 0], ["Se", "4g", 0.363, 0.7705, 0]], "relaxed_in": "PBE", "starting_structure": "a calculated one from the Materials Project"}, "notes_on_the_results": {"notes": ["Sound, from the elastic constants by the DFT code's PBE: in a polycrystal 2.75 km/s lengthwise and 1.57 in shear, from a bulk modulus of 23.9 GPa, a shear modulus of 13.9 GPa and a density of 5.62 g/cm³. Its acoustic impedance is 15.4 MRayl.", "The three waves' speeds in km/s are 2.95, 1.60 and 1.50 along a; 2.20, 1.87 and 1.60 along b; 3.11, 1.87 and 1.50 along c. Over all directions they range from 1.19 to 3.14.", "Debye temperature: 166 K, from a mean speed of 1.72 km/s, which is over the single crystal's directions and weights the slowest waves most.", "Cahill's model gives 0.34 W/(m K) at 300 K for the conductivity that its lattice would have as a glass, which is roughly the least that it could have.", "Slack's formula gives 0.69 W/(m K) at 300 K, for 28 atoms in the primitive cell and a Grüneisen parameter of 1.54, which is only guessed from Poisson's ratio, 0.26. No scattering of phonons was calculated."]}, "run_times": {"this_calculation": ["PBE relaxation in a fixed cell for the elastic constants, 7 runs (28 atoms, 300 k-points): from 2.8 min (4 steps) to 11 min (6 steps) on 16 vCPUs (AMD EPYC), summing to 47 min.", "PBE single point for the elastic constants (28 atoms, 300 k-points): 36 s on 16 vCPUs (AMD EPYC).", "Together these used 13 vCPU-hours."]}}